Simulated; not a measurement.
{"formula": "MgCdTe2", "space_group": "Pmc2_1", "property": "Bader charges", "method": {"name": "r²SCAN+rVV10, with Bader's analysis of the density", "program": "our DFT code", "known_error": "In our tests on over 100 crystals, our DFT code's and VASP's mean charges of an element differed by 0.01 e in the median, and by about 0.3 e at most, in perchlorates, where our DFT code's match a calculation with all the electrons."}, "notes": ["A Bader charge is not an oxidation state: in a salt it's usually smaller, and in an alloy it also counts how the atoms share the space.", "Our own script averages the atoms' charges, and gives any maximum of the density on a bond between two like atoms of a non-metal or metalloid to those atoms.", "The values leave out spin–orbit coupling.", "The remaining notes are on the crystal's structure and ground state.", "The gap in r²SCAN+rVV10 is typically 20 to 30% too narrow, by our tests.", "With spin–orbit coupling a gap in r²SCAN+rVV10 is usually too narrow, so it needn't be nearer the real one than the gap without."], "values": {"mean_charges_e": {"Mg": 1.6, "Cd": 0.62, "Te": -1.11}, "mean_basin_volumes_Å3": {"Mg": 7.6, "Cd": 24.3, "Te": 52.0}}, "structure": {"cell": {"a": 4.588, "b": 7.908, "c": 7.498}, "sites": [["Mg", "2a", 0, 0.1665, 0], ["Cd", "2b", 0.5, 0.3332, 0.4986], ["Te", "2a", 0, 0.1639, 0.6283], ["Te", "2b", 0.5, 0.3293, 0.1211]], "relaxed_in": "r²SCAN+rVV10", "starting_structure": "a calculated one from the Alexandria database"}, "ground_state": {"method": "r²SCAN+rVV10", "program": "our DFT code", "energy_above_hull_meV_per_atom": 4, "magnetic_order": "none"}, "run_times": {"this_property": ["Our DFT code, r²SCAN+rVV10 single point with Bader charges (8 atoms, 144 k-points): 35 s on 4 vCPUs (AMD EPYC)."]}}